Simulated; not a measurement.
{"formula": "LiEuNiF6", "space_group": "P-31c", "property": "magnetic ordering temperature, exchange couplings and magnons", "method": {"name": "r²SCAN+U (U = 5.4 eV on Eu and 2.4 eV on Ni) linear response, with a classical Monte Carlo", "program": "The DFT code and UppASD 6.0.2", "known_error": "Our tests had too few crystals with such spins to give its error."}, "notes": ["These values belong to the calculated collinear order, which may well not be the real one, and another order would have others.", "The spins are turned slightly, with all the electrons free to relax, and the energy is mapped on E = −Σ J e·e over pairs of unit vectors, so a positive J favours parallel spins.", "The response is on a k-mesh of 54 points, with 372 empty bands and a smearing of 0.05 eV.", "The Curie–Weiss temperature is much rougher than an ordering temperature, and can have the wrong sign where couplings compete.", "With a U the couplings and magnons may still be too strong. Classical spins order too low, which can hide that in the temperature.", "The remaining notes are on the crystal's structure and ground state.", "r²SCAN puts Eu's filled 4f levels too high, which narrows the gap of a compound of divalent Eu or closes it, and its volume can be 5% too small. It also binds trivalent Eu too weakly, by about 0.6 eV for each Eu atom beyond its usual error, in our test against measurement.", "Beside the open 4f shell of trivalent Ce, Eu or Yb, the gap in r²SCAN+U usually opens at the 4f levels, and was 4 to 8 times too narrow in our tests on five oxides.", "r²SCAN+U can choose the wrong magnetic order, or give one to a crystal that really has none."], "caution": "Some of these results are doubtful; see the notes after them.", "structure": {"cell": {"a": 5.109, "c": 9.942}, "sites": [["Li", "2c", "1/3", "2/3", 0.25], ["Eu", "2b", 0, 0, 0], ["Ni", "2d", "2/3", "1/3", 0.25], ["F", "12i", 0.0024, 0.3523, 0.6371]], "relaxed_in": "r²SCAN+U (U = 2.4 eV on Ni)", "starting_structure": "a calculated one from the Open Quantum Materials Database"}, "values": {"neel_temperature_K": null}, "ground_state": {"method": "r²SCAN+U", "program": "dft", "energy_above_hull_meV_per_atom": 41, "magnetic_order": "antiferromagnetic", "kind_of_order_is_decided_in_this_method": false}, "notes_on_the_results": {"notes": ["None of the figures below is given as a value, since its Eu has the moment of the trivalent ion, whose real orbital moment cancels its spin, so that the real crystal may lack the model's spins on Eu.", "In this calculation it is an insulator. Its spins are Eu 6.00 and Ni 1.99 μB, with what they induce around them.", "The chief couplings in meV, each with the first atom's number of such neighbours and how their spins lie: Eu–Ni +1.03 (2 at 3.86 Å, parallel), +0.43 (4 at 3.86 Å, half opposed); Ni–Ni −0.03 (6 at 7.72 Å, parallel).", "All of one atom's couplings add up to: Eu +2.31, Ni +2.13 meV. In such a sum each counts as positive where it favours this order. The model fades them out between 7 and 14 Å, and each sum is of the faded ones, though the chief couplings are given whole. Pairs that the crystal's symmetry relates have different couplings in this order, which no Heisenberg model on a rigid lattice would give. One cause may be that the order strains the cell, so that the pairs' lengths differ from those listed by up to 0.05 Å. The couplings are therefore averaged, and then add up to: Eu +1.22, Ni +1.05 meV. In the model, parallel spins lie 1.3 meV per spin below this order, with the structure held.", "Cooled in UppASD, the model ends in another collinear order, 1.3 meV per spin below this order. That gain is 69.5% of the cooled state's energy. In that state the Eu–Ni pairs at 3.86 Å that are opposed in this order have a mean cosine of +1.00, and the Eu–Ni pairs at 6.40 Å that are opposed in this order have a mean cosine of +1.00. That is for the averaged couplings. With those that were calculated, a small turn lowers this order's energy markedly, so a canted state or another order may lie lower.", "In a classical Monte Carlo (UppASD) the cooled state orders at 10 K, against 14 K in mean field. That state isn't the collinear order that was calculated. Couplings from small turns may not hold so far from the calculated order, so they suggest only that turning some spins would lower it. The Curie–Weiss temperature is +8.8 K for these classical spins.", "In our tests this response put near neighbours' couplings up to about 4 meV too far in favour of the order that it started from. With couplings as weak as these, that can decide whether the order is stable, and raise its temperature and its magnons' energies and speeds.", "With the same couplings, quantum spins that all had one S would have mean-field and Curie–Weiss temperatures (S + 1)/S times as large as these classical ones. But the model's moments differ in size, and if the real spins do too, no such factor holds.", "The remaining notes are on the crystal's structure and ground state.", "Its Eu has a moment of about 6 μB, which marks it as trivalent, or nearly so. The real trivalent ion has no moment in its ground state, since its orbital moment, which is left out here, cancels its spin. r²SCAN+U also puts its one empty majority-spin 4f level at or just above the Fermi level, which closes any real gap or makes it far too narrow.", "The magnetic order is undecided, since the lowest states are too close to rank with confidence.", "In its magnetic order, a distortion strains the crystal by up to 1.1% and shifts atoms by up to 0.02 Å, which is averaged out in the structure that is given."]}, "run_times": {"this_property": ["r²SCAN+U single point (36 atoms, 45 k-points, spin-polarised, light settings): 14 s on 16 vCPUs (Intel Xeon).", "r²SCAN+U single point with exchange couplings (36 atoms, 54 k-points, spin-polarised): 12 min on 16 vCPUs (AMD EPYC).", "UppASD, classical Heisenberg Monte Carlo temperature scan with the model's ground state (8 spins and 832 couplings per cell, supercells of some thousands of spins): 25 s on 16 vCPUs (Intel Xeon).", "Together these used 3.3 vCPU-hours."]}}